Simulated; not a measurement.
{"formula": "Cu2CdSiS4", "space_group": "Pmn2_1", "property": "relaxed structure and ground state", "method": {"name": "revPBE", "program": "dft", "in_general": "The crystal is relaxed with density functional theory in a plane-wave PAW code, using revPBE, a GGA functional, with spin. DFT starts from a learned potential's guess (PET-MAD or PET-OMat) where that lies near the starting structure, and from the starting structure too where the guess goes far. A few collinear magnetic orders are tried wherever a moment survives, and the relaxation keeps the starting symmetry unless such an order lowers it. All this is at 0 K, for perfectly ordered crystals, without zero-point energy, spin–orbit coupling, a Hubbard U or long-range dispersion forces."}, "values": {"volume_Å3_per_atom": 20.13, "density_g_per_cm3": 4.08, "formation_energy_eV_per_atom": -0.472, "band_gap_eV": 0.92, "least_direct_gap_eV": 0.92, "magnetic_order": "none"}, "structure": {"cell": {"a": 7.735, "b": 6.57, "c": 6.339}, "sites": [["Cu", "4b", 0.2484, 0.1748, 0], ["Cd", "2a", 0, 0.3493, 0.4972], ["Si", "2a", 0, 0.6807, 0.9936], ["S", "2a", 0, 0.3608, 0.9048], ["S", "2a", 0, 0.7083, 0.3356], ["S", "4b", 0.2233, 0.8397, 0.867]], "relaxed_in": "revPBE", "starting_structure": "a calculated one from the Materials Project", "before_relaxation": {"space_group": "Pmn2_1", "cell": {"a": 7.661, "b": 6.495, "c": 6.284}, "sites": [["Cu", "4b", 0.2482, 0.1756, 0], ["Cd", "2a", 0, 0.349, 0.497], ["Si", "2a", 0, 0.6812, 0.993], ["S", "2a", 0, 0.3594, 0.9047], ["S", "2a", 0, 0.7099, 0.3356], ["S", "4b", 0.2239, 0.8411, 0.8655]]}}, "notes_on_the_results": {"notes": ["Relaxed Cu₂CdSiS₄: space group Pmn2_1, 16 atoms in the primitive cell, 20.13 Å³ per atom, 4.08 g/cm³", "Neighbours: Cu has 4 S (2 at 2.34, 1 at 2.36 and 1 at 2.37 Å) [CuS₄ tetrahedron, angles 102 to 113°]. Cd has 4 S (1 at 2.57, 1 at 2.58 and 2 at 2.61 Å) [CdS₄ tetrahedron]. Si has 4 S (2 at 2.17 and 2 at 2.18 Å) [SiS₄ tetrahedron, angles 105 to 112°]. S1 has 1 Si at 2.18 Å, 2 Cu at 2.36 Å and 1 Cd at 2.58 Å. S2 has 1 Si at 2.18 Å, 2 Cu at 2.34 Å and 1 Cd at 2.57 Å. S3 has 1 Si at 2.17 Å, 2 Cu at 2.34 and 2.37 Å and 1 Cd at 2.61 Å. The shortest Cu–Cd distance is 3.68 Å, Cu–Si 3.77 Å, Cd–Si 3.83 Å and Cu–Cu 3.84 Å.", "Formation energy: −0.472 eV per atom, from fcc Cu (space group Fm-3m), hcp Cd (space group P6_3/mmc), Si (space group Fd-3m) and orthorhombic S₈ (space group Fddd).", "Magnetism: no moments survive from a start with parallel spins.", "Band gap (revPBE): 0.92 eV, direct, at Γ."]}, "run_times": {"this_calculation": ["revPBE single point, 3 runs (16 atoms): from 16 s (36 k-points, spin-polarised) to 20 s (128 k-points) on 4 vCPUs (AMD EPYC), summing to 55 s.", "revPBE relaxation, 2 runs (16 atoms): 17 s (72 k-points, 2 steps) and 32 s (36 k-points, 7 steps) on 4 vCPUs (AMD EPYC).", "revPBE single point with band energies (16 atoms, 72 k-points, bands at 95 k-points): 23 s on 16 vCPUs (AMD EPYC).", "revPBE single point with band energies (16 atoms, 72 k-points, bands at 4 k-points): 14 s on 4 vCPUs (AMD EPYC).", "Together these used 14 vCPU-minutes."]}}